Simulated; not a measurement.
{"formula": "SbOF3", "space_group": "Cmcm", "property": "orbital make-up of the electronic states", "method": {"name": "r²SCAN+rVV10, with Löwdin's projections of the states", "program": "our DFT code", "known_error": "In our tests on 61 crystals, our DFT code and VASP agreed within 0.05 eV on a centre and 1 point on a share nine times in ten, but another choice of orbitals often changes a share by 10 to 60% of itself, and typically moves a centre by 0.1 eV, or by 0.3 for an early metal's d and 0.7 for a metal's p."}, "notes": ["Our DFT code projects the states on free atoms' orbitals, made orthogonal by Löwdin's method, and our own script averages over energy, so counts and shares are approximate.", "A shell's centre is the mean energy of the middle 80% of its filled states, over all its element's atoms, and its marks are the means around their 10% and 90% points. Its count includes its share of the bonds, so a formally empty shell has one too.", "What a shell has below the lowest energy that is counted, as in the 2s bands of N, O and F, is left out, so its count can be short.", "Energies are from the valence-band top, and states are counted down to −12 eV, or −17 for Sb 5s. A shell may have gaps between its marks, so its centre is a mean and needn't be a level. Weight in a distant band can pull a mark far out, and the centre too.", "The shares of the highest filled and the lowest empty state are means over any states that are degenerate with them. Those within 0.3 eV can differ, since a flatter band nearby can outweigh that state.", "The rest of the states lies in shells that aren't named, such as most elements' outer s, or in no orbital, as between the atoms.", "These states are calculated without spin–orbit coupling, which would split Sb 5p.", "The remaining notes are on the crystal's structure and ground state.", "The gap of a halide in r²SCAN+rVV10 is typically 25 to 35% too narrow, by our tests."], "caution": "The crystal's structure or ground state is in some doubt; see the notes after the results.", "structure": {"cell": {"a": 8.289, "b": 5.493, "c": 5.591}, "sites": [["Sb", "4c", 0, 0.2248, 0.25], ["O", "4a", 0, 0, 0], ["F", "4b", 0, 0.5, 0], ["F", "8g", 0.2208, 0.2857, 0.25]], "relaxed_in": "r²SCAN+rVV10", "starting_structure": "a calculated one from the Alexandria database"}, "values": {"filled_shells": {"Sb 5s": {"electrons_per_atom": 0.6, "centre_eV": -8.69, "lower_mark_eV": -10.0, "upper_mark_eV": -5.7}, "Sb 5p": {"electrons_per_atom": 0.9, "centre_eV": -5.18, "lower_mark_eV": -7.8, "upper_mark_eV": -2.2}, "O 2p": {"electrons_per_atom": 5.2, "centre_eV": -1.74, "lower_mark_eV": -6.6, "upper_mark_eV": -0.4}, "F 2p": {"electrons_per_atom": 5.6, "centre_eV": -3.2, "lower_mark_eV": -5.8, "upper_mark_eV": -1.8}}, "shares_within_0.3_eV_of_the_valence_band_top_percent": {"O 2p": 94, "F 2p": 4, "Sb 5p": 1, "the rest": 1}, "shares_within_0.3_eV_of_the_conduction_band_bottom_percent": {"Sb 5s": 53, "F 2p": 30, "Sb 5p": 2, "O 2p": 1, "the rest": 13}, "shares_of_the_highest_filled_state_percent": {"O 2p": 94, "F 2p": 5, "the rest": 1}, "shares_of_the_lowest_empty_state_percent": {"Sb 5s": 55, "F 2p": 30, "Sb 5p": 1, "the rest": 13}}, "ground_state": {"method": "r²SCAN+rVV10", "program": "our DFT code", "energy_above_hull_meV_per_atom": 23, "magnetic_order": "none"}, "notes_on_the_results": {"notes": ["The remaining notes are on the crystal's structure and ground state.", "Another structure of this formula, one built by analogy with a form of IOF₃, in space group P2_12_12_1, whose strongest bonds, judged by their lengths, form a three-dimensional network, lies 17 meV per atom below the crystal."]}, "run_times": {"this_property": ["Our DFT code, r²SCAN+rVV10 single point with density of states (10 atoms, 180 k-points, 1,440-point k-mesh for the density of states): 8 s on 16 vCPUs (AMD EPYC)."]}}